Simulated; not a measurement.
{"formula": "Ra(OH)Br·2H2O", "space_group": "P4/nmm", "property": "band gap", "method": {"name": "HSE06, without phonons or spin–orbit coupling, but for the values that name the coupling", "program": "dft"}, "notes": ["The change that spin–orbit coupling makes to the gap is from HSE06 made self-consistent with it.", "The remaining notes are on the crystal's structure and ground state.", "Nearly all the compounds of Ra from which the hull is built are copies of like elements' compounds, so a missing competing phase is likelier than usual."], "values": {"band_gap_eV": 6.18, "gap_type": "direct", "valence_top_at": "Γ", "conduction_bottom_at": "Γ", "least_direct_gap_eV": 6.18, "band_gap_with_spin_orbit_eV": 5.95, "least_direct_gap_with_spin_orbit_eV": 5.95}, "structure": {"origin_choice": 2, "cell": {"a": 4.634, "c": 11.744}, "sites": [["Ra", "2c", 0.25, 0.25, 0.1955], ["O", "2c", 0.25, 0.25, 0.5611], ["O", "4f", 0.75, 0.25, 0.3369], ["H", "2c", 0.25, 0.25, 0.4792], ["H", "8i", 0.25, 0.5726, 0.6135], ["Br", "2c", 0.25, 0.25, 0.9001]], "relaxed_in": "r²SCAN+rVV10", "starting_structure": "a guess, made by putting other elements into another crystal's structure, with its cell estimated from like compounds, by learned potentials and a fit to DFT's volumes"}, "ground_state": {"method": "r²SCAN+rVV10", "program": "dft", "energy_above_hull_meV_per_atom": 0, "band_gap_eV": 5.22, "band_gap_with_spin_orbit_eV": 5.2, "magnetic_order": "none"}, "notes_on_the_results": {"on_the_method": {"known_error": "In our tests on 19 crystals other than halides to which it gave over 6 eV, HSE06 missed the measured gap, mostly an edge of absorption, by 0.65 eV on average, and was usually too narrow."}}, "run_times": {"this_property": ["HSE06 single point with band energies (20 atoms, 18 k-points, bands at 4 k-points): 17 s on 16 vCPUs (Intel Xeon).", "HSE06 single point (20 atoms, 16 k-points): 12 s on 16 vCPUs (Intel Xeon).", "HSE06+SOC single point (20 atoms, 16 k-points): 2.8 min on 32 vCPUs (Intel Xeon).", "Together these used 98 vCPU-minutes."]}}